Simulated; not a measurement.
{"formula": "CoRh3Zn2", "space_group": "P4/mmm", "property": "electric field gradients and quadrupole couplings", "method": {"name": "r²SCAN", "program": "dft", "known_error": "In our tests on 74 crystals, none a known magnet or with a U, 83 quadrupole couplings lay typically 10% from the measured ones, but small ones can be far off, and in four salts with nearly degenerate d orbitals Fe's Mössbauer splittings were mostly 1.6 to 3 times too large."}, "notes": ["The gradients are for atoms at rest. Vzz is the tensor's principal value of largest size. A coupling is the size of eQVzz/h, for the isotope's tabulated quadrupole moment Q (Stone, IAEA, INDC(NDS)-0833, 2021). A site's number counts its element's sites in the structure's order.", "The gradients are those of the magnetic state, whose order, uneven filling of the orbitals or slight distortion can give a site a gradient or an asymmetry that the structure's symmetry forbids. Where it makes a site's atoms differ, the largest is given. An NQR line leaves out the hyperfine field of that order, which would split it.", "The remaining notes are on the crystal's structure and ground state.", "r²SCAN puts the magnetic metals Cr, Fe and Co too low in energy beside many of their compounds, so one that has been made can seem unstable, most of all where that element is among its competing phases.", "r²SCAN can give a metal moments that are too large, or that the real one lacks, and can choose the wrong order."], "caution": "Some of these results are doubtful; see the notes after them.", "values": {"sites": {"Co": {"Vzz_1e21_V_per_m2": -0.15, "asymmetry": 0.0, "Vzz_axis": "along c", "isotope": "59Co", "quadrupole_coupling_size_MHz": 1.56, "highest_NQR_line_MHz": 0.334}, "Rh1": {"Vzz_1e21_V_per_m2": 0.95, "asymmetry": 0.0}, "Rh2": {"Vzz_1e21_V_per_m2": -2.5, "asymmetry": 0.0}, "Zn": {"Vzz_1e21_V_per_m2": -0.25, "asymmetry": 0.0, "isotope": "67Zn", "quadrupole_coupling_size_MHz": 0.725, "highest_NQR_line_MHz": 0.217}}}, "structure": {"cell": {"a": 2.979, "c": 8.945}, "sites": [["Co", "1a", 0, 0, 0], ["Rh", "1d", 0.5, 0.5, 0.5], ["Rh", "2h", 0.5, 0.5, 0.1614], ["Zn", "2g", 0, 0, 0.3344]], "relaxed_in": "r²SCAN", "starting_structure": "a calculated one from the Alexandria database"}, "ground_state": {"method": "r²SCAN", "program": "dft", "energy_above_hull_meV_per_atom": 8, "magnetic_order": "ferromagnetic"}, "notes_on_the_results": {"notes": ["At Co, a coarser mesh of k-points changes the gradient by 17%.", "By Löwdin's projections, Co's d orbitals hold 7.43 electrons, and dxy + dx²−y² − (dxz + dyz)/2 − dz² is −0.02, with z along the axis of Vzz. These counts move charge from anions to cations, so they compare only between sites with like neighbours, and to about 0.03 electron. A positive imbalance makes Vzz more positive, but uneven p orbitals, which aren't counted, often outweigh it.", "At Rh1, Rh2 and Zn, a coarser mesh of k-points may change the gradient by up to a quarter, or by 0.04 × 10²¹ V/m² where it is small.", "The remaining notes are on the crystal's structure and ground state.", "The ground state leaves out spin–orbit coupling, which is strong on Rh, and can change or remove the moments, and with them the order and any gap."]}, "run_times": {"this_property": ["r²SCAN single point with electric field gradients, 2 runs (6 atoms, spin-polarised): 20 s (2,250 k-points) and 59 s (4,800 k-points) on 16 vCPUs (AMD EPYC).", "r²SCAN single point (6 atoms, 1,152 k-points, spin-polarised): 61 s on 4 vCPUs (AMD EPYC).", "Together these used 25 vCPU-minutes."]}}